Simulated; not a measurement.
{"formula": "Y2CBr2", "space_group": "P-3m1", "property": "spin–orbit splittings at the band edges", "method": {"name": "r²SCAN with spin–orbit coupling", "program": "dft", "known_error": "In our tests on 11 semiconductors with no atom heavier than tellurium, r²SCAN's split-off energies were typically 5% under the measured ones (in Carrier and Wei, arXiv:cond-mat/0403409), while its gaps are usually too narrow, and its spin splittings have had only one test against measurement (Sakano et al., arXiv:1205.3005)."}, "notes": ["The bands, and so the gap, were made self-consistent with spin–orbit coupling, with no atom moved.", "The crystal has an inversion, which with time reversal keeps every level twofold, so no band's spins are split.", "The remaining notes are on the crystal's structure and ground state.", "The gap in r²SCAN+rVV10 is typically 20 to 30% too narrow, by our tests."], "structure": {"cell": {"a": 3.75, "c": 9.727}, "sites": [["Y", "2d", "1/3", "2/3", 0.1369], ["C", "1a", 0, 0, 0], ["Br", "2d", "1/3", "2/3", 0.6658]], "relaxed_in": "r²SCAN+rVV10", "starting_structure": "a calculated one, made by putting other elements into a structure from the Materials Project or the Crystallography Open Database and relaxing it with the learned potential PET-OMat"}, "values": {"r²SCAN_gap_without_the_coupling_eV": 1.13, "r²SCAN_gap_with_the_coupling_eV": 1.09, "valence_top_at": "Γ", "conduction_bottom_at": "M", "valence_spin_splitting_meV": 0, "valence_spin_splitting_coefficient_α_eV_Å": 0, "conduction_spin_splitting_meV": 0, "conduction_spin_splitting_coefficient_α_eV_Å": 0}, "ground_state": {"method": "r²SCAN+rVV10", "program": "dft", "energy_above_hull_meV_per_atom": 0, "magnetic_order": "none"}, "notes_on_the_results": {"notes": ["Without the coupling, neither edge is a threefold level that lies clear of the other bands, so no split-off energy is given."]}, "run_times": {"this_property": ["r²SCAN single point, 2 runs (5 atoms): 5 s (72 k-points) and 8 s (400 k-points) on 4 vCPUs (Intel Xeon).", "r²SCAN single point with band energies, 3 runs (5 atoms, 72 k-points): from 5 s (bands at 27 k-points) to 10 s (bands at 99 k-points) on 4 vCPUs (Intel Xeon), summing to 21 s.", "r²SCAN+SOC single point with band energies (5 atoms, 72 k-points, with a search for the band edges over many further k-points): 9 s on 16 vCPUs (Intel Xeon).", "Together these used 4.7 vCPU-minutes."]}}